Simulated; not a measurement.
{"formula": "Bi2S3", "space_group": "Pnma", "property": "how the gap and the moments change with volume and pressure", "method": {"name": "a calculation under pressure, starting from the crystal as relaxed in PBE", "program": "our DFT code", "run_in": "PBE", "as_run": ["Our DFT code calculated the response to pressure, in PBE."], "in_general": "The crystal is held at 2% less and more volume, or 1% if its gap is narrow, with its shape and atoms relaxed, in the ground state's own method and magnetic order. The gap is that method's own, and not a hybrid's. No slope counts where the two sides differ widely, as when another band edge or spin state takes over. Our DFT code or VASP gives each cell's forces, stress, moments and levels. Our DFT code relaxes the atoms, and our own scripts do so for VASP, whose stress they correct for its cutoff. They also choose the cells and take differences."}, "notes": ["Our DFT code calculated the response to pressure, in PBE.", "These calculations were built for searches that have targets. A number that is said to meet or count for no target, or not to be judged, is one that we don't rely on."], "values": {"gap's_slope_with_the_logarithm_of_the_volume_in_eV": null, "gap's_slope_with_pressure_in_meV_per_GPa": null, "least_direct_gap's_slope_with_the_logarithm_of_the_volume_in_eV": -0.09, "growth_of_the_moments_for_1%_more_volume_in_%": null, "bulk_modulus_under_hydrostatic_pressure_in_GPa": null}, "structure": {"cell": {"a": 11.852, "b": 4.02, "c": 11.184}, "sites": [["Bi", "4c", 0.021, 0.25, 0.1729], ["Bi", "4c", 0.3459, 0.25, 0.9675], ["S", "4c", 0.0468, 0.25, 0.6299], ["S", "4c", 0.2099, 0.25, 0.3097], ["S", "4c", 0.3776, 0.25, 0.5538]], "relaxed_in": "PBE", "starting_structure": "a measured one from the Crystallography Open Database"}, "notes_on_the_results": {"notes": ["Under pressure: with 2% less and more volume (steps of 0.02 in ln V), and the shape and atoms relaxed, the pressure changes by +0.38 and −0.29 GPa, which is a bulk modulus of 16.6 GPa. Each 1% of volume changes a by 0.81%, b by 0.07% and c by 0.13%. Since layers, chains and molecules are too easily squeezed without dispersion forces, that modulus can't be trusted, and nor can a slope per GPa, so neither counts for a target.", "The PBE gap changes by +1 meV when squeezed and by −10 meV when stretched. Those make no single slope, as the top of the valence bands moves to another k-point when squeezed. The squeezed side alone gives a dE/d ln V of −0.05 eV and the stretched side −0.50, and neither counts for a target.", "The least direct gap changes by +3 meV when squeezed and by −1 meV when stretched, so its dE/d ln V is −0.09 eV and its dE/dP is 5.7 meV per GPa."]}, "run_times": {"this_calculation": ["Our DFT code, PBE relaxation in a fixed cell, 8 runs (20 atoms, 84 k-points): from 24 s (4 steps) to 1.7 min (7 steps) on 16 vCPUs (Intel Xeon), summing to 8.3 min.", "Our DFT code, PBE single point with band energies, 3 runs (20 atoms, 20 k-points, bands at 27 k-points): 24 to 26 s each on 4 vCPUs (Intel Xeon), summing to 75 s.", "Together these used 2.3 vCPU-hours."]}}